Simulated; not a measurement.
{"formula": "Na3TlNp2Te6", "space_group": "C2/m", "property": "band gap", "method": {"name": "HSE06, without phonons or spin–orbit coupling", "program": "dft", "known_error": "In our tests HSE06 left no gap in two magnets that are measured to have one of about 1 eV or more."}, "notes": ["The calculation keeps the crystal's symmetry, so it could miss a gap that needs orbitals or charges to order, or atoms to pair.", "The remaining notes are on the crystal's structure and ground state.", "A partly filled 5f shell has several states in r²SCAN, and a calculation can end in one that is up to 0.1 eV per atom above the lowest, with another gap and another ranking of the magnetic orders. In our tests, r²SCAN's volumes for metals with moments on uranium, plutonium or americium ran from 6% too small to 15% too large.", "The ground state's moments on neptunium are the spins alone, without the orbital moments that spin–orbit coupling brings. The real moments on neptunium, and their order, may be quite different, and in many such metals they vanish.", "DFT can miss strong correlation in the 5f bands of neptunium, so the real states at the Fermi level may be quite different.", "The ground state's band edges weren't searched for again with spin–orbit coupling, so its gap with that may be too wide. The ground state's two gaps alone don't show whether spin–orbit coupling has inverted the bands.", "r²SCAN+rVV10 can give a metal moments that are too large, or that the real one lacks, and can choose the wrong order."], "caution": "The crystal's structure or ground state is in some doubt; see the notes after the results.", "structure": {"cell": {"a": 7.823, "b": 13.564, "c": 7.842, "beta": 109.66}, "sites": [["Na", "2a", 0, 0, 0], ["Na", "4g", 0, 0.3429, 0], ["Tl", "2d", 0, 0.5, 0.5], ["Np", "4h", 0, 0.1676, 0.5], ["Te", "4i", 0.2244, 0, 0.74], ["Te", "8j", 0.2408, 0.1779, 0.2597]], "relaxed_in": "r²SCAN+rVV10", "starting_structure": "a calculated one from the Alexandria database"}, "values": {"band_gap_eV": 0.0}, "ground_state": {"method": "r²SCAN+rVV10", "program": "dft", "energy_above_hull_meV_per_atom": 30, "band_gap_eV": 0.0, "band_gap_with_spin_orbit_eV": 0.13, "magnetic_order": "antiferromagnetic", "kind_of_order_is_decided_in_this_method": false}, "notes_on_the_results": {"notes": ["The remaining notes are on the crystal's structure and ground state.", "The magnetic order is undecided, since the lowest states are too close to rank with confidence."]}, "run_times": {"this_property": ["HSE06 single point with band energies, 4 runs (24 atoms, 18 k-points, bands at 9 k-points, spin-polarised): 31 to 57 min each on 32 vCPUs (Intel Xeon), summing to 2.8 h.", "PBEsol+U single point, 3 runs (24 atoms, 4 k-points, spin-polarised): 28 to 64 s each on 4 vCPUs, summing to 2.1 min.", "PBEsol+U search for the lowest filling of the orbitals (24 atoms, 4 k-points, spin-polarised, light settings): 69 s on 4 vCPUs (Intel Xeon).", "Together these used 89 vCPU-hours."]}}